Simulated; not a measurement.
{"formula": "La3YBi3", "space_group": "P2_13", "property": "magnetic ground state among collinear orders", "method": {"name": "r²SCAN+rVV10", "program": "dft", "known_error": "On metals with no moment on V to Ni or in an f shell in our tests, it told rightly whether a magnet has a net moment or is an antiferromagnet in 4 of 7, gave moments to 7 of 18 that have no magnetic order, and made weak magnets' moments several times too large. Its competing phases and elements may have used any of our builds. Put on one zero, their energies agreed within 0.13 meV per atom in nine of ten, but about one magnetic run in fifty ended in another state."}, "notes": ["The moments are spins alone, and a site's is that within a sphere whose radius is about 0.4 of its atom's shortest bond.", "A label such as La1 counts that element's sites, in the structure's order.", "The values with spin–orbit coupling rest on a further run, with no atom moved and the spins started along c. All the others leave it out."], "caution": "Some of these results are doubtful; see the notes after them.", "structure": {"cell": {"a": 9.747}, "sites": [["La", "4a", 0.0712, 0.0712, 0.0712], ["La", "4a", 0.3175, 0.3175, 0.3175], ["La", "4a", 0.5732, 0.5732, 0.5732], ["Y", "4a", 0.8226, 0.8226, 0.8226], ["Bi", "12b", 0.0074, 0.7482, 0.1208]], "relaxed_in": "r²SCAN+rVV10", "starting_structure": "a calculated one from the Alexandria database"}, "values": {"magnetic_order": "ferromagnetic", "kind_of_order_is_decided_in_this_method": true, "net_moment_μB_per_formula_unit": 2.69, "magnetisation_T": 0.14, "site_moments_μB": {"La1": 0.29, "La2": 0.3, "La3": 0.31, "Y": 0.32, "Bi": -0.03}, "spin_polarisation_at_fermi_level_percent": -6, "with_spin_orbit": {"sizes_of_spin_moments_μB": {"La": 0.3, "Y": 0.33}, "net_spin_moment_μB_per_formula_unit": 2.71}, "without_it_on_the_same_k_points": {"sizes_of_spin_moments_μB": {"La": 0.3, "Y": 0.32}, "net_spin_moment_μB_per_formula_unit": 2.67}, "list_of_orders": [{"order": "parallel spins", "energy_meV_per_magnetic_atom": 0}, {"order": "spins opposed in none of the La2–Y pairs at 3.76 Å and 1/3 of the Y–Y pairs at 6.14 Å (0.2 μB on only half of the La)", "energy_meV_per_magnetic_atom": 10.7}, {"order": "no moments", "energy_meV_per_magnetic_atom": 19.2}]}, "ground_state": {"method": "r²SCAN+rVV10", "program": "dft", "energy_above_hull_meV_per_atom": 49}, "notes_on_the_results": {"notes": ["By their coarse meshes of k-points, the list's energies can be several meV off.", "The polarisation is averaged over about 0.1 eV, and is negative since it favours the minority spin.", "DFT often gives a metal weak moments that the real one lacks, so this one's may not be real.", "This is the lowest state found from 19 collinear starts. The list's distances and energies, per La or Y atom, are from rougher runs with fewer k-points, on the structure relaxed from parallel spins. With the two compared states relaxed and with the full k-points, the best other state (spins opposed in 1/6 of the La2–Y pairs at 3.76 Å and 1/3 of Y–Y at 6.14 Å) lies 9.1 meV per La or Y atom higher.", "It isn't a half-metal: the minority spin has a gap of 0.75 eV, but the Fermi level lies 0.19 eV above it."]}}